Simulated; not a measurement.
{"material": "amorphous Si₄₂La₃₄Al₂₄ oxide", "family": "silicate glasses and oxynitrides", "design": {"base": "Si", "second": "La", "second_percent": 34, "third": "Al", "third_percent": 24, "fourth": null, "fourth_percent": 0, "nitrogen": 0}, "nominal_atomic_percent": {"Al": 8.86, "La": 12.55, "O": 63.1, "Si": 15.5}, "method": "One cell of this glass, which learned potentials quenched from the melt and DFT then relaxed. One cell's values scatter about the glass's. Springs kept the hot anions from pairing. So fast a quench leaves more disorder than a real glass has, and the composition may really crystallise or unmix. VASP then calculated the cells in r²SCAN+rVV10 at one k-point, without spin. A cell counts as relaxed if no force is over 0.15 eV/Å. A learned potential proposes how the ions follow a strain or a field, and directions in which it slides are pinned. That can leave one cell's modulus a fifth too high. The moduli are Voigt's averages, an upper bound. Neighbours are counted within 1.32 times the cation's usual distance to its three nearest anions, and their means are over the cations. The mean bond length averages each kind of bond's median. The formation energy is from the elements' crystals and molecules, whose runs had their own cutoff and k-meshes, with no correction. The electrons' responses are plain r²SCAN's. The spectrum is of independent electrons on a finer mesh, with the empty bands raised by HSE06's shift. Tauc's line is fitted where α is 30,000 to 200,000 per cm, and no gap is given where it ends well below the cells' lowest transitions. The index is at 633 nm, from ε∞ in a finite field, with that spectrum's dispersion.", "check_against_measurements": {"summary": "Against measurements on dense films and bulk glasses of oxides and oxynitrides, this method's mean error, and its root-mean-square error in a change, were: density 1% low and 5% (45 cases); Young's modulus 18% low and 21% (29 cases); index 1% high and 3% (34 cases); dielectric constant κ 3% low and 37% (76 cases); Tauc gap 13% low and 23% (31 cases, and 1 with no value). Over amorphous materials of all sorts, they were 1% high and 2% for 50 bond lengths, and 1% high and 13% for 53 coordination numbers. No formation energy or thermal conductivity was compared.", "properties": {"density": {"bar": "met", "least_change_taken_as_resolved": "12%"}, "Young's modulus": {"bar": "missed, with an error in a change of 21% (23% among films), against a bar of 11% and 64% for predicting no change", "least_change_taken_as_resolved": "26%"}, "refractive index": {"bar": "missed, with an error in a change of 4.1% among films, against a bar of 3.5% and 19% for predicting no change", "least_change_taken_as_resolved": "7%"}, "dielectric constant κ": {"bar": "missed, with an error in a change of 37% (45% among films), against a bar of 15% and 90% for predicting no change", "least_change_taken_as_resolved": "57%"}, "Tauc gap": {"bar": "missed, with an error in a change of 23%, against a bar of 9% and 39% for predicting no change", "least_change_taken_as_resolved": "26%"}, "mean bond length": {"bar": "missed, with an error in a change of 2.7% among films, against a bar of 2% and 22% for predicting no change", "least_change_taken_as_resolved": "4%"}, "mean coordination number": {"bar": "missed, with an error in a change of 13% (15% among films), against a bar of 10% and 69% for predicting no change", "least_change_taken_as_resolved": "17%"}}}, "known_limit": "In the comparison with measurements, five of nine films with much La or Zr had a calculated κ of 1.6 to 1.8 times the measured one, though two of LaLuO₃ had a third too little. So a rise in κ that comes from adding either may not be real.", "atoms_in_the_cell": {"Al": 9, "La": 13, "O": 65, "Si": 16}, "density_g_per_cm3": 4.083, "youngs_modulus_gpa": 72.721, "mean_coordination": 5.132, "mean_bond_length_angstrom": 2.081, "formation_energy_ev_per_atom": -3.358, "static_dielectric_constant": 10.107, "refractive_index": 1.736, "tauc_gap_ev": 6.531, "bulk_modulus_gpa": 66.541, "shear_modulus_gpa": 27.591, "electronic_dielectric_constant": 2.963, "hse06_gap_between_levels_at_gamma_ev": 5.826, "failures": [], "structure_from_the_learned_potential": {"cubic_cell_side_angstrom": 11.311, "positions_angstrom": {"Al": [[1.248, 0.143, 2.53], [9.155, 7.935, 6.058], [6.253, 6.905, 10.32], [10.807, 3.155, 9.274], [8.881, 5.39, 10.448], [10.461, 10.761, 6.692], [2.247, 2.525, 10.475], [1.084, 7.061, 1.53], [7.727, 0.918, 6.66]], "La": [[9.172, 0.26, 0.467], [4.8, 10.371, 1.507], [2.837, 4.596, 6.427], [10.289, 9.324, 3.268], [5.558, 3.912, 9.118], [9.212, 4.42, 6.67], [7.196, 9.786, 8.741], [2.535, 9.823, 8.249], [6.067, 7.599, 3.933], [7.062, 3.706, 1.613], [9.631, 1.974, 3.811], [3.88, 1.376, 5.157], [2.295, 5.63, 9.907]], "O": [[0.962, 3.666, 10.025], [10.087, 5.836, 2.736], [1.871, 1.062, 9.482], [0.327, 5.711, 0.724], [5.87, 7.425, 8.693], [4.82, 1.347, 9.854], [5.601, 6.952, 6.044], [10.981, 2.679, 7.614], [9.005, 9.122, 1.32], [7.029, 5.252, 7.525], [1.798, 2.098, 0.796], [4.769, 7.953, 1.923], [8.712, 11.074, 3.797], [9.264, 4.467, 0.628], [7.028, 8.297, 10.996], [3.875, 5.204, 8.185], [2.361, 4.129, 2.475], [10.394, 9.237, 5.779], [1.017, 7.282, 3.266], [4.283, 3.589, 4.261], [8.421, 4.088, 3.779], [1.477, 6.762, 5.808], [10.504, 1.482, 9.942], [6.812, 2.646, 10.827], [0.233, 10.888, 8.127], [6.648, 0.09, 5.467], [2.712, 10.646, 5.986], [0.641, 8.632, 0.978], [2.67, 9.249, 10.521], [7.117, 5.389, 10.465], [6.768, 0.997, 8.156], [4.542, 2.04, 7.341], [1.217, 10.182, 3.799], [6.286, 9.957, 3.249], [8.341, 1.92, 1.844], [9.331, 7.051, 10.76], [3.554, 3.688, 10.394], [1.028, 5.301, 7.794], [11.022, 3.43, 5.203], [8.387, 2.361, 6.027], [3.199, 5.924, 4.163], [3.092, 8.435, 4.528], [3.706, 10.877, 3.63], [1.607, 1.707, 3.286], [2.668, 6.612, 1.036], [4.74, 6.397, 11.002], [11.048, 0.827, 5.712], [0.352, 10.642, 10.737], [8.808, 10.966, 7.229], [1.37, 7.828, 8.212], [11.203, 3.449, 2.118], [4.709, 5.303, 2.146], [10.355, 6.844, 6.97], [6.704, 11.204, 11.017], [10.846, 0.12, 2.183], [2.266, 10.691, 1.306], [9.556, 4.381, 9.183], [1.96, 2.382, 6.182], [7.902, 8.919, 4.878], [7.429, 6.178, 2.676], [4.777, 10.644, 8.145], [9.005, 9.666, 10.118], [8.817, 6.48, 4.954], [5.196, 1.39, 1.224], [7.86, 7.835, 7.281]], "Si": [[0.368, 0.426, 9.517], [2.124, 7.144, 4.392], [6.556, 6.797, 7.327], [0.331, 2.292, 6.184], [5.93, 1.321, 11.099], [0.612, 6.78, 7.26], [3.673, 4.64, 3.23], [1.436, 2.852, 2.141], [8.677, 8.463, 11.185], [8.678, 5.663, 3.56], [10.552, 4.845, 1.521], [1.51, 9.758, 0.194], [4.25, 6.633, 1.198], [7.369, 10.406, 4.377], [2.658, 10.011, 4.515], [5.145, 0.887, 8.307]]}}, "structure_relaxed_by_dft": {"cubic_cell_side_angstrom": 11.29, "positions_angstrom": {"Al": [[1.262, 0.148, 2.525], [9.122, 7.925, 6.039], [6.234, 6.906, 10.31], [10.786, 3.136, 9.253], [8.847, 5.363, 10.41], [10.451, 10.73, 6.67], [2.251, 2.52, 10.463], [1.061, 7.041, 1.538], [7.719, 0.916, 6.65]], "La": [[9.169, 0.258, 0.47], [4.799, 10.363, 1.482], [2.787, 4.576, 6.423], [10.295, 9.298, 3.269], [5.513, 3.937, 9.121], [9.21, 4.41, 6.654], [7.189, 9.771, 8.724], [2.545, 9.762, 8.236], [6.044, 7.582, 3.918], [7.031, 3.681, 1.629], [9.637, 1.971, 3.8], [3.945, 1.369, 5.149], [2.243, 5.635, 9.904]], "O": [[0.948, 3.65, 10.032], [10.058, 5.835, 2.704], [1.881, 1.072, 9.451], [0.322, 5.703, 0.697], [5.853, 7.422, 8.683], [4.81, 1.382, 9.852], [5.57, 6.972, 6.032], [10.985, 2.649, 7.603], [9.008, 9.086, 1.325], [7.011, 5.252, 7.503], [1.796, 2.063, 0.796], [4.757, 7.962, 1.903], [8.714, 11.061, 3.812], [9.234, 4.442, 0.608], [7.018, 8.294, 10.98], [3.82, 5.209, 8.181], [2.351, 4.128, 2.433], [10.383, 9.204, 5.763], [0.986, 7.267, 3.274], [4.272, 3.57, 4.231], [8.42, 4.074, 3.763], [1.465, 6.784, 5.827], [10.486, 1.461, 9.918], [6.827, 2.66, 10.797], [0.244, 10.851, 8.1], [6.628, 0.09, 5.46], [2.742, 10.607, 5.985], [0.646, 8.614, 0.977], [2.71, 9.212, 10.515], [7.087, 5.386, 10.445], [6.768, 0.999, 8.15], [4.55, 2.063, 7.337], [1.231, 10.164, 3.792], [6.279, 9.95, 3.226], [8.33, 1.904, 1.848], [9.31, 7.023, 10.721], [3.539, 3.706, 10.406], [0.978, 5.262, 7.772], [11.036, 3.435, 5.2], [8.379, 2.355, 6.005], [3.15, 5.889, 4.166], [3.1, 8.409, 4.497], [3.708, 10.878, 3.615], [1.576, 1.713, 3.292], [2.647, 6.604, 1.053], [4.713, 6.398, 10.97], [11.039, 0.814, 5.69], [0.387, 10.608, 10.7], [8.795, 10.934, 7.206], [1.339, 7.777, 8.255], [11.171, 3.441, 2.096], [4.695, 5.316, 2.151], [10.303, 6.831, 6.968], [6.676, 11.188, 11.005], [10.835, 0.114, 2.174], [2.281, 10.663, 1.308], [9.525, 4.352, 9.147], [1.986, 2.353, 6.166], [7.885, 8.895, 4.86], [7.396, 6.151, 2.652], [4.764, 10.64, 8.163], [8.996, 9.654, 10.103], [8.793, 6.475, 4.931], [5.219, 1.441, 1.248], [7.834, 7.842, 7.264]], "Si": [[0.385, 0.418, 9.485], [2.102, 7.131, 4.398], [6.533, 6.8, 7.31], [0.357, 2.27, 6.171], [5.932, 1.346, 11.087], [0.583, 6.758, 7.264], [3.65, 4.631, 3.217], [1.426, 2.842, 2.129], [8.673, 8.44, 11.162], [8.656, 5.655, 3.539], [10.524, 4.834, 1.492], [1.533, 9.725, 0.193], [4.229, 6.634, 1.189], [7.359, 10.387, 4.363], [2.674, 9.993, 4.504], [5.142, 0.907, 8.31]]}}, "run_times": ["melt and quench on the learned potential PET-MAD-S 1.6 (with VASP's single points, to correct its pressure), 6 runs (103 atoms): 8,447 to 18,039 s each on 4 vCPUs (AMD EPYC).", "r²SCAN+rVV10 relaxation in VASP, 6 runs (103 atoms): 518 to 877 s each on 16 vCPUs (AMD EPYC).", "r²SCAN response to a field in VASP, 4 runs (103 atoms): 1,556 to 2,896 s each on 16 vCPUs (AMD EPYC).", "r²SCAN+rVV10 force constants in VASP, 4 runs (103 atoms): 621 to 1,210 s each on 16 vCPUs (AMD EPYC).", "r²SCAN+rVV10 elastic constants in VASP, 6 runs (103 atoms): 1,532 to 3,199 s each on 16 vCPUs (AMD EPYC).", "HSE06 levels in VASP, 4 runs (103 atoms): 279 to 335 s each on 16 vCPUs (AMD EPYC).", "r²SCAN optical spectrum in VASP, 4 runs (103 atoms): 569 to 1,021 s each on 16 vCPUs (AMD EPYC, Intel Xeon)."]}